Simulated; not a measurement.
{"formula": "HfPd6Cu", "space_group": "P4/mmm", "property": "relaxed structure and formation energy", "method": {"name": "r²SCAN", "program": "dft", "known_error": "On alloys and other crystals with few anions or none in our tests, it missed measured formation enthalpies by 0.05 eV per atom and volumes by 1.5% on average. Its competing phases and elements may have used any of our builds. Put on one zero, their energies agreed within 0.13 meV per atom in nine of ten, but about one magnetic run in fifty ended in another state."}, "notes": ["A learned potential took the relaxation's first steps, and DFT finished it. No distortion of lower symmetry was looked for, except any that an order of spins or orbitals brings, so the crystal may be unstable against one.", "The values with spin–orbit coupling rest on a further run, with no atom moved. All the others leave it out.", "The hull is built from a list of measured and predicted phases of these elements, in the same method. Most of those were relaxed by a learned potential and then loosely by DFT, which in a few left the potential's cell as it was.", "In our tests the cohesive energies of 22 transition metals missed by 0.4 eV per atom on average, and a compound carries its elements' errors in proportion.", "The states at the Fermi level are averaged over about 0.1 eV.", "A label such as Pd1 counts that element's sites, in the structure's order.", "The formation energy is relative to hcp Hf, fcc Pd (ferromagnetic in r²SCAN, unlike the real metal; the moments lower that metal by about 10 meV per Pd atom) and fcc Cu.", "Our list of phases has no other structure of this formula, so none was compared."], "structure": {"cell": {"a": 5.553, "c": 3.903}, "sites": [["Hf", "1a", 0, 0, 0], ["Pd", "2f", 0, 0.5, 0], ["Pd", "4k", 0.2535, 0.2535, 0.5], ["Cu", "1c", 0.5, 0.5, 0]], "relaxed_in": "r²SCAN", "before_relaxation": {"source": "a calculated one from the Alexandria database", "space_group": "P4/mmm", "cell": {"a": 5.609, "c": 3.942}, "sites": [["Hf", "1a", 0, 0, 0], ["Pd", "2f", 0, 0.5, 0], ["Pd", "4k", 0.2531, 0.2531, 0.5], ["Cu", "1c", 0.5, 0.5, 0]]}}, "values": {"formation_energy_eV_per_atom": -0.485, "energy_above_hull_meV_per_atom": 26, "cohesive_energy_eV_per_atom": 4.84, "band_gap_eV": 0.0, "states_at_fermi_level_per_eV_per_atom": 0.67, "unenhanced_sommerfeld_coefficient_mJ_per_K2_per_mol_of_atoms": 1.58, "density_g_per_cm3": 12.15, "volume_Å3_per_atom": 15.04, "magnetic_order": "none", "formation_energy_with_spin_orbit_eV_per_atom": -0.484, "band_gap_with_spin_orbit_eV": 0.0, "states_at_fermi_level_with_spin_orbit_per_eV_per_atom": 0.66, "dimensions_of_bonding": 3, "is_polar": false, "nearest_neighbours_Å": {"Pd–Pd": 2.74, "Pd–Cu": 2.75, "Hf–Pd": 2.78}, "neighbours": {"Hf": "12 Pd (4 at 2.78 and 8 at 2.79 Å) [cuboctahedron]", "Pd1": "8 Pd at 2.77 Å, 2 Hf at 2.78 Å and 2 Cu at 2.78 Å [cuboctahedron]", "Pd2": "8 Pd (2 at 2.74, 4 at 2.77 and 2 at 2.82 Å), 2 Cu at 2.75 Å and 2 Hf at 2.79 Å [cuboctahedron]", "Cu": "12 Pd (8 at 2.75 and 4 at 2.78 Å) [cuboctahedron]"}, "shortest_distances_of_other_pairs_Å": {"Hf–Hf": 3.9, "Cu–Cu": 3.9, "Hf–Cu": 3.93}, "lowest_mixture_of_other_formulas": [{"formula": "HfPd5", "space_group": "Cmmm", "share_of_atoms": 0.75, "formation_energy_eV_per_atom": -0.64, "structure_is_from": "the Materials Project"}, {"formula": "PdCu", "space_group": "Pm-3m", "share_of_atoms": 0.25, "formation_energy_eV_per_atom": -0.124, "structure_is_from": "the Materials Project"}], "energy_above_that_mixture_meV_per_atom": 26}, "notes_on_the_results": {"notes": ["The relaxed crystal is itself among the listed phases, one from Alexandria.", "No lower state came from starting with parallel spins."]}, "run_times": {"relaxation_and_ground_state": ["The learned potential PET-MAD, first guess at the structure, which DFT may not use (8 atoms): 13 s on 4 vCPUs (AMD EPYC).", "r²SCAN single point, 5 runs (8 atoms): from 10 s (72 k-points, spin-polarised) to 20 s (784 k-points) on 4 vCPUs (AMD EPYC), summing to 71 s.", "r²SCAN relaxation (8 atoms, 300 k-points, 5 steps): 19 s on 4 vCPUs (AMD EPYC).", "r²SCAN single point with band energies (8 atoms, 350 k-points, bands at 194 k-points): 28 s on 4 vCPUs (AMD EPYC).", "r²SCAN single point with density of states (8 atoms, 250 k-points, 2,000-point k-mesh for the density of states): 26 s on 4 vCPUs (AMD EPYC).", "r²SCAN+SOC single point with density of states (8 atoms, 250 k-points, 2,000-point k-mesh for the density of states): 86 s on 16 vCPUs (Intel Xeon).", "Together these used 33 vCPU-minutes."]}}